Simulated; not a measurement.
{"formula": "KSr2PuO5", "space_group": "Immm", "property": "relaxed structure and formation energy", "method": {"name": "r²SCAN+U (U = 1 eV on Pu)", "program": "dft", "known_error": "On 18 oxides and halides of Np and Pu in our tests, each left out of the fit of its elements' energies, it missed measured formation enthalpies by 0.04 eV per atom on average, but, partly against estimated enthalpies, it put some halides 0.05 to 0.27 too low."}, "notes": ["A learned potential took the relaxation's first steps, and DFT finished it. No distortion of lower symmetry was looked for, except any that an order of spins or orbitals brings, so the crystal may be unstable against one.", "The values with spin–orbit coupling rest on a further run, with no atom moved and the spins started along c. All the others leave it out.", "The hull is built from a list of measured and predicted phases of these elements, in the same method. Most of those were relaxed by a learned potential and then loosely by DFT, which in a few left the potential's cell as it was.", "The energies of the metals with a U, and of O₂, F₂ and Cl₂, each have a shift that is fitted to measured formation enthalpies.", "The density takes Pu's mass number as 244.", "A label such as O1 counts that element's sites, in the structure's order.", "The formation energy is relative to bcc K, fcc Sr (ferromagnetic in r²SCAN, unlike the real metal; the moments lower that metal by about 8 meV per Sr atom), Pu's fitted energy and O₂'s fitted energy.", "Our list of phases has no other structure of this formula, so none was compared.", "The moments on plutonium are the spins alone, without the orbital moment, which opposes the spin and is usually as large or larger. The real moments on plutonium, and their order, may be quite different, or they may vanish.", "Plutonium has no stable isotope, so this crystal is radioactive.", "Its gap is called direct or indirect in the zone of the magnetic cell, which is twice as large as the crystal's primitive cell and folds its bands.", "The formation energy isn't corrected for spin–orbit coupling.", "In our tests on NpO₂ and PuO₂, the gap in r²SCAN+U was 0.9 to 1.4 eV too narrow (against the measured gaps in McCleskey et al., J. Appl. Phys. 113, 013515, 2013).", "With spin–orbit coupling a gap in r²SCAN+U is usually too narrow, so it needn't be nearer the real one than the gap without.", "r²SCAN+U can choose the wrong magnetic order, or give one to a crystal that really has none."], "caution": "Some of these results are doubtful; see the notes after them.", "values": {"formation_energy_eV_per_atom": -2.901, "energy_above_hull_meV_per_atom": 43, "band_gap_eV": 2.02, "gap_is_direct": false, "least_direct_gap_eV": 2.06, "density_g_per_cm3": 5.64, "volume_Å3_per_atom": 17.61, "magnetic_order": "antiferromagnetic", "kind_of_order_is_decided_in_this_method": true, "net_moment_μB_per_formula_unit": 0.0, "band_gap_with_spin_orbit_eV": 1.9, "dimensions_of_bonding": 3, "is_polar": false, "nearest_neighbours_Å": {"Pu–O": 2.13, "Sr–O": 2.41, "K–O": 3.13}, "neighbours": {"K": "10 O (2 at 3.13 and 8 at 3.19 Å)", "Sr": "7 O (2 at 2.41, 1 at 2.62 and 4 at 2.76 Å)", "Pu": "6 O (4 at 2.13 and 2 at 2.14 Å) [PuO₆ octahedron, angles 82 to 98°]", "O1": "2 Pu at 2.14 Å (180° apart), 2 Sr at 2.62 Å and 2 K at 3.13 Å", "O2": "1 Pu at 2.13 Å, 3 Sr (1 at 2.41 and 2 at 2.76 Å) and 2 K at 3.19 Å"}, "shortest_distances_of_other_pairs_Å": {"Sr–Pu": 3.39, "K–Pu": 3.8, "Sr–Sr": 3.85, "K–Sr": 3.91}, "lowest_mixture_of_other_formulas": [{"formula": "K3Sr2PuO6", "space_group": "C2/m", "share_of_atoms": 0.444, "formation_energy_eV_per_atom": -2.628, "structure_is_from": "Alexandria"}, {"formula": "Sr5Pu3O12", "space_group": "Amm2", "share_of_atoms": 0.37, "formation_energy_eV_per_atom": -3.253, "structure_is_by_analogy": true}, {"formula": "Sr3PuO6", "space_group": "R-3", "share_of_atoms": 0.185, "formation_energy_eV_per_atom": -3.084, "structure_is_from": "Alexandria"}], "energy_above_that_mixture_meV_per_atom": 43}, "structure": {"cell": {"a": 4.29, "b": 6.266, "c": 11.789}, "sites": [["K", "2a", 0, 0, 0], ["Sr", "4j", 0.5, 0, 0.2777], ["Pu", "2c", 0.5, 0.5, 0], ["O", "2d", 0.5, 0, 0.5], ["O", "8l", 0, 0.2235, 0.3643]], "relaxed_in": "r²SCAN+U (U = 1 eV on Pu)", "before_relaxation": {"source": "a calculated one from the Alexandria database", "space_group": "Immm", "cell": {"a": 4.296, "b": 6.327, "c": 11.861}, "sites": [["K", "2a", 0, 0, 0], ["Sr", "4j", 0.5, 0, 0.2778], ["Pu", "2c", 0.5, 0.5, 0], ["O", "2d", 0.5, 0, 0.5], ["O", "8l", 0, 0.2229, 0.3647]]}}, "notes_on_the_results": {"notes": ["Through its 7 O, Sr shares faces with 2 Pu, edges with 6 Sr, and corners with 1 Sr and 2 Pu. Through its 6 O, Pu shares faces with 4 Sr, and corners with 4 Sr and 2 Pu (Pu–O–Pu 180°). That count leaves out K.", "An order of the f orbitals strains the crystal by up to 0.3% and shifts atoms by up to 0.04 Å, which is averaged out in the structure that is given.", "Occupations of the f shells' natural orbitals, out of 1 for each spin, with U = 1 eV on Pu: Pu, majority 0.99 × 2, 0.98, 0.36, 0.34, 0.25, 0.02 and minority 0.24, 0.21, 0.17, 0.08 × 2, 0.07, 0.00. These 5f orbitals are found without spin–orbit coupling, which would mix them, so the real states are combinations of them.", "The electrons with a U may settle in several states, and this is the lowest that a search found in this cell. The orbitals with a U have less symmetry than the starting structure, and the atoms were free to follow."]}, "run_times": {"relaxation_and_ground_state": ["The learned potential PET-OMat, first guess at the structure, which DFT may not use (9 atoms): 6 s on 4 vCPUs (AMD EPYC).", "r²SCAN+U single point, 13 runs: from 12 s (9 atoms, 60 k-points, light settings) to 68 s (9 atoms, 60 k-points, spin-polarised) on 4 vCPUs (Intel Xeon), summing to 7.7 min.", "r²SCAN+U single point, 5 runs (spin-polarised): from 8 s (9 atoms, 72 k-points) to 16 s (18 atoms, 3×3×3 k-mesh, light settings) on 16 vCPUs, summing to 58 s.", "r²SCAN+U search for the lowest filling of the orbitals, 3 runs (spin-polarised, light settings): from 24 s (18 atoms, 8 k-points) to 1.9 min (9 atoms, 16 k-points) on 4 vCPUs (Intel Xeon), summing to 3.4 min.", "r²SCAN+U relaxation (9 atoms, 72 k-points, spin-polarised, 13 steps): 6.0 min on 4 vCPUs (Intel Xeon).", "r²SCAN+U relaxation, 5 runs (spin-polarised): from 21 s (9 atoms, 60 k-points, 5 steps) to 2.9 min (18 atoms, 144 k-points, 4 steps) on 16 vCPUs, summing to 5.8 min.", "r²SCAN+U single point with band energies, 3 runs (18 atoms, spin-polarised): from 24 s (3×3×3 k-mesh, bands at 14 k-points) to 74 s (144 k-points, bands at 37 k-points) on 16 vCPUs, summing to 2.2 min.", "r²SCAN+U+SOC single point with band energies, 2 runs (18 atoms, 3×3×3 k-mesh): 3.7 min (bands at 14 k-points) and 25 min (with a search for the band edges over many further k-points) on 16 vCPUs (Intel Xeon).", "Together these used 11 vCPU-hours."]}}